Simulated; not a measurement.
{"film": "amorphous In–Ga oxide (In:Ga = 2:1)", "defect": "two H in an oxygen vacancy", "method": "Plane-wave PAW DFT in our DFT code, at the one k-point (¼, ¼, ¼) and at the film's own fixed lattice. r²SCAN found the structures, with the middle of a smooth cutoff at 330 eV in the searches and then at 540 eV. HSE06, DD-PBE0 and HISS are single points at those structures, at 510 eV. DD-PBE0 has 1/ε∞ = 0.259 of exact exchange, by the film's calculated ε∞, and HISS is a double range-separated hybrid. An even number of electrons was relaxed without spin, and then tested for a lower magnetic state in r²SCAN, but in the hybrids only at saddles with a narrow gap. \"HSE06, relaxed\" is no single point, but has each structure converged again in HSE06. At each charge DFT relaxed starting structures about the site, and for a full shell that stayed there a learned potential proposed more. The lowest form at the site was taken, which needn't be the lowest in the cell. Where hops were searched, it then settled, step by step, into any lower minimum that it reaches with its electrons kept, either over less than 0.2 eV or, if that minimum is no hop away, by a way no higher than its lowest hop. Values are for the settled form unless they say otherwise. At charge 0 only forms with both H on metals were searched, and others may lie lower. At +2, which was searched less widely, the pair is H₂, or one H on metal with a hydroxyl near it. A formation energy has the Fermi level at the conduction edge, counts O from ½O₂ and H from ½H₂ at rest, and has Kumagai and Oba's correction for a charge's images. A level (q/q′) is the Fermi level at which those charges tie. Levels are counted from the same method's conduction edge in the perfect cell, with its atoms at rest, so a negative one is in the gap and a positive one in the band. A hop moves an O or H by over 1.5 Å to another site, or changes what an H is bonded to. It keeps any trapped electrons at every minimum and saddle on its way, and in r²SCAN has a barrier back of at least 0.15 eV. Its barrier is r²SCAN's highest saddle over the start, with no zero-point energy or correction for images. Where it has several, those within 0.1 eV of that one were tested too, and some lower ones, as where its prefactor is large. Its rate adds the waiting time over any of them that lengthens the wait by a quarter or more in some method. An untested one may still be the slowest. A rate is along that one way, and counts no time in any minimum but the start. A hop's end may fall further. A single hop may be undone, so these aren't the activation energies of diffusion. Rates are from harmonic transition-state theory with quantum modes and no thermal expansion, times Skodje and Truhlar's tunnelling factor for a parabolic barrier. A prefactor is one saddle's rate divided by exp(−barrier/kT), so it includes the zero-point energy, which the barrier leaves out. Every method's rate has r²SCAN's prefactor, in which any other mode within 15 cm⁻¹ of zero counts as 15. A site that has no such form, as one that traps nothing, has no value. A hop is a site's lowest of its sort in r²SCAN, even where the defect would sooner ionise. A site has no value where none of that sort was converged, and may have none where its search suggests a lower one, so those that have one needn't be typical. Nor has it one in a method in which the hop is shallow, with a filled level at its start or a counted saddle over the conduction edge or within 0.3 eV of it. Two sites of a cell that give the same values, as where they lead to one form, count once. Each quantity is over the sites that have it in all the methods shown, and a method that lacks over a fifth of its sites isn't shown. Sites are grouped by the metals about the vacant site, the hydroxyl's O or the hydride, and for a level about the O that was taken out.", "film's_making": "The film is modelled by 8 cubic, periodic and stoichiometric cells of 180 atoms, with no surface and no hydrogen of their own. A learned potential cooled each from a melt, at 10 K/ps from 1,900 to 700 K, at no pressure. r²SCAN relaxed the cells to zero pressure, though a cube keeps a shear stress of about 1 GPa, and aged them: it put a vacancy (neutral, and +2) or a proton at each O, or a hydride beside each metal atom, relaxed, undid that and relaxed again, and kept any form that was over 0.04 eV lower with no O–O or metal–metal bond. A wider search can still find lower ones. A sputtered or ALD film isn't made so, and its structure may differ.", "known_errors": {"levels": "At 34 sites r²SCAN's search was repeated with twice the effort and another seed. Of their 60 forms, 49 kept their energy within 0.05 eV. Seven came out lower, by up to 0.4 eV (about 30% of r²SCAN's gap), and four higher, by up to 0.75. Forms in five compositions were relaxed again in cells eight times as large, in r²SCAN at the lower cutoff and with no new search. Some bare vacancies then gave their electrons to the band, and fell by 0.4 to 1.5 eV (30% of r²SCAN's gap or more), so the small cell can hold forms that a film wouldn't. They were all three neutral ones whose filled level lay within 0.3 eV of the conduction edge, three of 13 from there to 0.7, and seven of nine at +1 within 0.6, but none of 13 deeper forms. With electrons kept at the defect, 39 levels moved by 0.05 eV (root mean square; 4% of that gap), and 81 formation energies by 0.06, but 20 others, in which more than five atoms move over 0.5 Å, by 0.18 (15%). At the same structures, 16 r²SCAN levels differed in VASP by 0.04 eV, and 40 formation energies by 0.07 (root mean squares; 3 and 5% of the gap). From each method's conduction edge, 29 levels lay on average 0.57 eV higher in r²SCAN than in the RPA with G₀W₀'s edge, and 0.40 higher in HSE06 (19 and 14% of G₀W₀'s gap). DD-PBE0's and HISS's differed from the RPA's by 2 and 5% of it (root mean squares), though their gaps are 17% wider.", "hops": "At 34 sites r²SCAN's search was repeated with twice the effort and another seed. Of their 50 lowest barriers, 37 stayed within 0.05 eV. The rest moved by a median of 24%, and three several-fold, mostly as the defect began in another form. At the full cutoff and with opposite finite differences, 12 hops' r²SCAN prefactors moved by 0.08 of a decade (root mean square; 20%), but the harmonic approximation itself wasn't tested. Converged again in cells eight times as large, in r²SCAN at the lower cutoff, 61 barriers moved by 0.10 eV (root mean square; 12% of their mean), and most where the defect rearranges the film widely. Nine more had saddles whose filled level lay over r²SCAN's conduction edge or within 0.3 eV of it, and at least four of those ionised. Even with their electrons kept at the defect, the nine fell by 25% on average (17% in HSE06 at those structures), and two by over 75%. At the same structures, 31 r²SCAN barriers differed in VASP by 0.05 eV (root mean square; 6%). Against the RPA at the same structures, 36 barriers of defects with H were on average 12% lower in r²SCAN, and 7 to 8% in HSE06 and DD-PBE0, while HISS's scattered by 12%. For 24 of bare vacancies, the root mean square difference was 5% in HSE06 and DD-PBE0, 10% in r²SCAN and 14% in HISS."}, "lab_check": {"levels": "We found no measured thermodynamic level or formation energy of this defect in an amorphous film, so those and their trends with composition are unchecked. HSE06's gap of amorphous InGaZnO₄ is 21% under measured ones, and DD-PBE0's and HISS's are 8 to 9% over.", "hops": "We found no measured barrier or rate that is known to be this defect's, so these values are unchecked. Models of films' anneals and transistors' drift that were built on like calculations have missed their tests against measurements."}, "density_g/cm³": 6.44, "sites": "8 in 8 cells, each chosen at random, apart from its cell's others", "the level (+2/0) from the conduction edge, in eV": {"sites": 7}, "the level (+2/0) from the conduction edge once each charge has made the most downhill of its lowest few hops, if any, in eV": {"sites": 7}, "the energy of filling the same site's vacancy from H₂, from charge 0 to 0, for each H and with electrons at the conduction edge, in eV": {"sites": 4}, "the energy of filling the same site's vacancy from H₂, from charge +2 to 0, for each H and with electrons at the conduction edge, in eV": {"sites": 4}, "log10 of the rate per second of the lowest hop found at charge 0 (H moves among the metals), at 100 °C": {"sites": 6}, "log10 of the rate per second of the lowest hop found at charge 0 (H moves among the metals), at 250 °C": {"sites": 6}, "log10 of the rate per second of the lowest hop found at charge 0 (H moves among the metals), at 400 °C": {"sites": 6}, "the barrier of the lowest hop found at charge 0 (from two H on metals to one H on metal and a hydroxyl), in eV": {"sites": 4, "note": "In r²SCAN the defect would probably ionise first at 2 of them."}, "log10 of the rate per second of the lowest hop found at charge 0 (from two H on metals to one H on metal and a hydroxyl), at 100 °C": {"sites": 4}, "log10 of the rate per second of the lowest hop found at charge 0 (from two H on metals to one H on metal and a hydroxyl), at 250 °C": {"sites": 4}, "log10 of the rate per second of the lowest hop found at charge 0 (from two H on metals to one H on metal and a hydroxyl), at 400 °C": {"sites": 4}}